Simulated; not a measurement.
{"material": "amorphous B₄₉C₂₄H₁₇N₁₀ at 2.634 g/cm³", "family": "covalent amorphous films", "design": {"base": "B", "second": "H", "second_percent": 17, "third": "C", "third_percent": 24, "fourth": "N", "fourth_percent": 10, "packing": 98}, "nominal_atomic_percent": {"B": 49.0, "C": 24.0, "H": 17.0, "N": 10.0}, "method": "One cell of this glass, which learned potentials quenched from the melt and DFT then relaxed. One cell's values scatter about the glass's. Springs hindered gas molecules from forming while it was hot, and where there is Si they also hinder any O from bonding to C or H. The density is an input. So fast a quench leaves far more dangling bonds than a real film has, and the composition may really crystallise or unmix. VASP then calculated the cells in r²SCAN+rVV10 at one k-point, without spin. A cell counts as relaxed if no force is over 0.15 eV/Å. A learned potential proposes how the ions follow a strain or a field, and directions in which it slides are pinned. That can leave one cell's modulus a fifth too high. The moduli are Voigt's averages, an upper bound. Neighbours are counted within 0.4 Å of the sum of their covalent radii but not across four-membered rings, and their means are over the atoms other than hydrogen. The mean bond length averages each kind of bond's median, and leaves out bonds to hydrogen. The formation energy is from the elements' crystals and molecules, whose runs had their own cutoff and k-meshes, with no correction. The electrons' responses are plain r²SCAN's. The spectrum is of independent electrons on a finer mesh, with the empty bands raised by HSE06's shift. The index is at 633 nm, from ε∞ in a finite field, with that spectrum's dispersion. A defect's absorption can pull a cell's index below √ε∞.", "check_against_measurements": {"summary": "Against measurements on deposited films, at their measured densities, this method's mean error, and its root-mean-square error in a change, were: Young's modulus 15% high and 31% (9 cases, and 4 with no value); index 31% high and 76% (10 cases, and 7 with no value); dielectric constant κ 4% low and 23% (13 cases, and 1 with no value). Over amorphous materials of all sorts, they were 1% high and 2% for 50 bond lengths, and 1% high and 13% for 53 coordination numbers. The index did no better than predicting no change. No formation energy or thermal conductivity was compared.", "properties": {"Young's modulus": {"bar": "missed, with an error in a change of 31%, against a bar of 22% and 143% for predicting no change", "least_change_taken_as_resolved": "37%"}, "dielectric constant κ": {"bar": "missed, with an error in a change of 23%, against a bar of 15% and 40% for predicting no change", "least_change_taken_as_resolved": "27%"}, "mean bond length": {"bar": "missed, with an error in a change of 2.7% among films, against a bar of 2% and 22% for predicting no change", "least_change_taken_as_resolved": "4%"}, "mean coordination number": {"bar": "missed, with an error in a change of 13% (15% among films), against a bar of 10% and 69% for predicting no change", "least_change_taken_as_resolved": "17%"}}, "failed": {"refractive index": "an error in a change of 76%, against a bar of 3.5% and 18% for predicting no change"}}, "atoms_in_the_cell": {"B": 55, "C": 27, "H": 19, "N": 12}, "density_g_per_cm3": 2.634, "youngs_modulus_gpa": 375.522, "mean_coordination": 4.33, "mean_bond_length_angstrom": 1.625, "formation_energy_ev_per_atom": 0.055, "pressure_gpa": 17.31, "bulk_modulus_gpa": 255.51, "shear_modulus_gpa": 149.604, "failures": [], "structure_from_the_learned_potential": {"cubic_cell_side_angstrom": 8.868, "positions_angstrom": {"B": [[1.914, 5.031, 6.178], [5.967, 3.694, 7.301], [0.371, 0.589, 5.948], [1.673, 7.387, 6.665], [1.621, 3.006, 2.583], [0.756, 3.712, 6.028], [8.003, 8.67, 4.554], [6.72, 0.036, 7.898], [5.369, 7.495, 4.558], [6.047, 1.018, 1.26], [0.92, 1.886, 3.546], [6.394, 2.614, 0.264], [4.07, 3.33, 0.287], [0.059, 7.75, 3.433], [2.658, 1.859, 7.354], [8.605, 5.07, 3.254], [2.602, 7.734, 1.548], [4.427, 2.655, 4.092], [6.995, 6.002, 4.176], [1.828, 3.447, 7.482], [3.711, 6.441, 5.975], [7.685, 6.159, 7.662], [1.605, 3.707, 0.261], [1.308, 2.109, 6.344], [7.857, 0.282, 2.829], [8.707, 3.259, 3.38], [4.436, 1.115, 8.301], [5.946, 3.767, 3.924], [0.33, 8.006, 8.467], [6.686, 0.723, 4.091], [5.98, 4.872, 1.04], [7.385, 1.285, 8.695], [8.261, 3.891, 1.849], [4.868, 0.974, 5.688], [0.474, 6.258, 4.394], [8.069, 6.552, 1.219], [6.971, 3.014, 2.766], [0.035, 2.285, 4.983], [4.05, 7.897, 0.666], [2.276, 1.296, 0.858], [5.946, 5.551, 6.106], [2.097, 8.325, 4.632], [5.902, 6.442, 8.411], [2.367, 0.929, 3.209], [0.831, 4.517, 4.393], [5.875, 7.272, 2.004], [1.921, 5.365, 2.291], [3.261, 4.579, 4.119], [1.792, 1.092, 4.868], [1.269, 6.15, 8.748], [0.485, 0.005, 1.078], [6.913, 1.321, 6.81], [4.813, 0.464, 3.01], [8.131, 7.281, 6.389], [5.359, 7.733, 7.094]], "C": [[1.472, 7.246, 3.775], [2.429, 6.736, 2.73], [6.789, 1.441, 2.623], [4.412, 7.096, 8.276], [6.887, 3.678, 1.253], [1.361, 5.059, 0.933], [1.953, 0.237, 1.855], [6.533, 4.713, 5.005], [4.117, 2.379, 5.555], [1.991, 6.104, 7.396], [5.779, 6.643, 3.385], [6.35, 5.189, 7.552], [0.45, 8.226, 6.913], [8.008, 7.071, 4.807], [7.743, 1.207, 5.413], [5.225, 0.113, 4.462], [7.025, 2.63, 7.646], [0.079, 5.323, 1.778], [3.506, 6.144, 7.518], [5.333, 0.562, 7.113], [4.512, 3.387, 6.663], [2.827, 1.758, 5.814], [5.141, 8.583, 1.633], [3.409, 3.243, 7.72], [2.927, 0.779, 8.441], [8.775, 1.365, 0.444], [6.881, 7.514, 7.456]], "H": [[8.792, 2.234, 1.102], [1.898, 7.2, 0.399], [8.65, 4.115, 6.563], [4.329, 4.34, 6.194], [0.141, 1.108, 2.933], [2.572, 8.674, 8.163], [7.421, 5.317, 3.162], [3.425, 6.676, 3.166], [0.556, 1.621, 8.48], [3.85, 2.072, 2.171], [3.835, 5.155, 7.744], [5.74, 2.575, 4.348], [7.379, 4.194, 5.432], [4.383, 4.076, 2.471], [7.982, 3.131, 7.687], [3.31, 8.527, 6.307], [3.962, 5.374, 0.706], [5.087, 5.831, 3.218], [8.456, 6.006, 6.656]], "N": [[4.467, 4.05, 3.509], [6.452, 6.324, 1.016], [5.174, 6.826, 5.83], [2.026, 4.248, 3.375], [3.057, 5.283, 5.3], [8.329, 7.941, 2.045], [2.849, 7.769, 5.796], [4.969, 2.115, 0.426], [8.668, 6.657, 8.725], [2.17, 2.73, 1.209], [4.549, 4.572, 0.91], [3.86, 1.623, 3.079]]}}, "structure_relaxed_by_dft": {"cubic_cell_side_angstrom": 8.868, "positions_angstrom": {"B": [[1.973, 4.968, 6.312], [5.959, 3.701, 7.304], [0.43, 0.56, 5.882], [1.686, 7.389, 6.737], [1.813, 2.983, 2.584], [0.704, 3.767, 6.0], [7.957, 8.609, 4.448], [6.717, 0.046, 7.905], [5.349, 7.472, 4.561], [5.982, 1.005, 1.224], [0.89, 1.918, 3.439], [6.367, 2.626, 0.212], [3.921, 3.3, 0.379], [0.091, 7.836, 3.351], [2.626, 1.885, 7.322], [8.567, 4.994, 3.284], [2.671, 7.694, 1.585], [4.447, 2.659, 4.088], [6.968, 5.958, 4.198], [1.792, 3.467, 7.489], [3.699, 6.446, 6.019], [7.694, 6.143, 7.678], [1.563, 3.678, 0.277], [1.319, 2.173, 6.27], [7.708, 0.184, 2.769], [8.68, 3.247, 3.413], [4.42, 1.172, 8.235], [5.934, 3.762, 3.895], [0.313, 8.029, 8.443], [6.644, 0.68, 4.063], [5.933, 4.87, 1.035], [7.439, 1.313, 8.629], [8.239, 3.924, 1.727], [4.895, 0.956, 5.679], [0.474, 6.284, 4.425], [8.041, 6.553, 1.219], [6.962, 3.012, 2.72], [0.045, 2.257, 4.994], [4.085, 7.791, 0.731], [2.363, 1.282, 0.811], [5.905, 5.528, 6.111], [2.013, 8.361, 4.726], [5.903, 6.453, 8.42], [2.387, 1.053, 3.127], [0.828, 4.505, 4.382], [5.884, 7.255, 2.011], [1.931, 5.337, 2.357], [3.273, 4.599, 4.167], [1.768, 1.14, 4.816], [1.252, 6.112, 8.816], [0.526, 0.039, 1.027], [6.898, 1.352, 6.721], [4.845, 0.468, 2.997], [8.133, 7.267, 6.382], [5.377, 7.716, 7.093]], "C": [[1.469, 7.269, 3.809], [2.462, 6.718, 2.796], [6.777, 1.422, 2.561], [4.441, 7.1, 8.299], [6.876, 3.682, 1.187], [1.293, 4.997, 1.026], [2.008, 0.231, 1.824], [6.493, 4.672, 5.022], [4.141, 2.356, 5.551], [1.996, 6.096, 7.472], [5.777, 6.624, 3.386], [6.369, 5.19, 7.545], [0.454, 8.235, 6.898], [7.993, 7.018, 4.792], [7.734, 1.146, 5.355], [5.195, 0.084, 4.463], [7.05, 2.617, 7.609], [0.008, 5.35, 1.841], [3.531, 6.155, 7.547], [5.349, 0.554, 7.116], [4.515, 3.371, 6.675], [2.79, 1.84, 5.769], [5.156, 8.551, 1.623], [3.414, 3.259, 7.714], [2.917, 0.799, 8.365], [8.813, 1.404, 0.433], [6.887, 7.521, 7.458]], "H": [[8.81, 2.283, 1.116], [1.888, 7.074, 0.558], [8.61, 4.166, 6.549], [4.309, 4.304, 6.153], [0.175, 1.189, 2.858], [2.635, 8.648, 8.158], [7.396, 5.317, 3.162], [3.435, 6.62, 3.29], [0.617, 1.666, 8.48], [3.981, 2.08, 2.152], [3.852, 5.157, 7.779], [5.732, 2.561, 4.308], [7.35, 4.165, 5.458], [4.348, 4.132, 2.485], [7.994, 3.141, 7.644], [3.323, 8.524, 6.348], [3.92, 5.382, 0.798], [5.098, 5.809, 3.183], [8.466, 6.017, 6.662]], "N": [[4.454, 4.066, 3.531], [6.458, 6.304, 1.023], [5.15, 6.81, 5.837], [2.064, 4.232, 3.414], [3.041, 5.276, 5.356], [8.33, 7.938, 1.995], [2.837, 7.788, 5.832], [4.966, 2.107, 0.408], [8.68, 6.639, 8.735], [2.364, 2.759, 1.173], [4.501, 4.564, 0.971], [3.906, 1.641, 3.064]]}}, "run_times": ["melt and quenches on learned NEPs in LAMMPS, and an anneal on PET-MAD-S 1.6, 6 runs (111 to 116 atoms): 4,031 to 7,888 s each on 4 vCPUs (AMD EPYC, Intel Xeon).", "r²SCAN+rVV10 relaxation in VASP, 6 runs (111 to 116 atoms): 332 to 1,106 s each on 16 vCPUs (AMD EPYC, Intel Xeon).", "r²SCAN response to a field in VASP, 4 runs (111 to 116 atoms): 295 to 857 s each on 16 vCPUs (AMD EPYC, Intel Xeon).", "r²SCAN+rVV10 force constants in VASP, 4 runs (111 to 116 atoms): 283 to 882 s each on 16 vCPUs (AMD EPYC, Intel Xeon).", "r²SCAN+rVV10 elastic constants in VASP, 6 runs (111 to 116 atoms): 380 to 1,165 s each on 16 vCPUs (AMD EPYC, Intel Xeon).", "HSE06 levels in VASP, 4 runs (111 to 116 atoms): 51 to 93 s each on 16 vCPUs (AMD EPYC, Intel Xeon).", "r²SCAN optical spectrum in VASP, 4 runs (111 to 116 atoms): 205 to 366 s each on 16 vCPUs (AMD EPYC, Intel Xeon)."]}